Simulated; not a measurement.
{"formula": "CsNH2", "space_group": "P1", "property": "refractive index and optical absorption", "method": {"name": "r²SCAN by independent particles, moved to HSE06's gap, without excitons, local fields, phonons or spin–orbit coupling", "program": "dft", "known_error": "In our tests on 54 crystals with direct gaps over 1.2 eV, it missed the refractive index measured below the gap by 3% on average, while Abbe numbers were about a quarter too high, and absorption near the edge was often only half the measured."}, "notes": ["The onsets share the error of HSE06's gap. In our tests on 150 semiconductors to which it gave 1 to 4 eV, HSE06 missed the measured gap by 0.3 eV on average, and was up to about 1 eV too narrow in ionic ones.", "The remaining notes are on the crystal's structure and ground state.", "The gap in r²SCAN is typically 20 to 30% too narrow, by our tests."], "caution": "The crystal's structure or ground state is in some doubt; see the notes after the results.", "structure": {"cell": {"a": 4.169, "b": 4.366, "c": 4.597, "alpha": 80.49, "beta": 68.07, "gamma": 77.4}, "sites": [["Cs", "1a", 0, 0, 0], ["N", "1a", 0.5701, 0.3892, 0.6337], ["H", "1a", 0.4358, 0.4841, 0.4837], ["H", "1a", 0.732, 0.5489, 0.5959]], "relaxed_in": "r²SCAN", "starting_structure": "a calculated one from the Open Quantum Materials Database"}, "values": {"refractive_index_at_long_wavelengths": 1.64, "electronic_permittivity": 2.68, "refractive_index_at_589_nm": 1.67, "refractive_index_at_589_nm_by_polarisation": {"at 23° from a": 1.63, "at 43° from b": 1.66, "at 54° from c": 1.72}, "birefringence_at_long_wavelengths": 0.059, "birefringence_at_589_nm": 0.088, "abbe_number": 23, "onset_of_direct_absorption_at_1_per_μm_eV": 3.28, "onset_above_band_gap_eV": 0.18, "onset_of_direct_absorption_at_10_per_μm_eV": 4.95, "direct_absorption_at_589_nm_per_μm": 0, "efficiency_of_an_ideal_solar_cell_0.5_μm_thick_by_direct_absorption_percent": 2.1}, "ground_state": {"method": "r²SCAN", "program": "dft", "energy_above_hull_meV_per_atom": 10, "magnetic_order": "none"}, "notes_on_the_results": {"notes": ["Every transition is moved up by 0.77 eV, which makes the least direct gap 3.23 eV, as in HSE06. The band gap in HSE06 is 3.11 eV, and without phonons nothing is absorbed between the two.", "The transition across r²SCAN's least direct gap, at Γ, is allowed: its Kane energy 2|p|²/m is 1.01 eV, as a mean over polarisations.", "Some polarisation reaches 1 per μm at 3.24 eV, and at 4.65 eV all of them do, a spread of 1.41 eV. The first polarisation lies at 58° from c and the last at 38° from c, 85° apart.", "Up to 10 eV, the mean ε₂, smoothed by 0.1 eV, has 5 peaks, of which the lowest in energy and the most prominent are 1.5 at 5.4 eV, 1.9 at 7.3 eV, 1.5 at 8.2 eV and 1.8 at 8.9 eV.", "Sunlight (AM1.5G) offers 1.3 mA/cm² above the band gap of 3.11 eV, of which a film 500 nm thick on a mirror, with no reflection at its front, absorbs 0.8 by direct transitions. With only the radiative loss of a perfect absorber with that gap, a film's efficiency would be 2.1%.", "The remaining notes are on the crystal's structure and ground state.", "Started from a learned potential's guess instead, DFT relaxes the crystal into another form, with space group Cm and 17.78 Å³ per atom, which is 5 meV per atom lower.", "The crystal lies 10 meV per atom above another structure of this formula, one built by analogy with a form of RbNH₂, in space group P2_1/m."]}, "run_times": {"this_property": ["HSE06 single point with band energies (4 atoms, 150 k-points, bands at 4 k-points): 7 s on 16 vCPUs (AMD EPYC).", "r²SCAN single point with independent-particle optics (4 atoms, 240 k-points, 120-point k-mesh for the optics, 24 bands, k·p interpolation between the k-points): 18 s on 4 vCPUs (Intel Xeon).", "r²SCAN single point with independent-particle optics (4 atoms, 240 k-points, 1 k-point for the optics, 8 empty bands): 10 s on 4 vCPUs (Intel Xeon).", "Together these used 3.7 vCPU-minutes."]}}